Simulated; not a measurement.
{"formula": "BaNiSi2", "space_group": "R-3m", "property": "electric field gradients and quadrupole couplings", "method": {"name": "r²SCAN", "program": "our DFT code", "known_error": "In our tests on 74 crystals, 83 quadrupole couplings of various elements lay typically 10% from the measured ones, and within 25% four times in five, though small ones can be far off."}, "notes": ["The gradients are for atoms at rest. Vzz is the tensor's principal value of largest size. A coupling is the size of eQVzz/h, for the isotope's tabulated quadrupole moment Q (Stone, IAEA, INDC(NDS)-0833, 2021).", "The gradient at Ni is less sure than the known error says. In our repeats of gradients over 0.3 × 10²¹ V/m² that passed our other checks, our DFT code's and VASP's sizes differed by over a quarter at 17 of 48 sites of Ni and 12 of 44 of Ir, against 4% of all others."], "caution": "Some of these results are doubtful; see the notes after them.", "values": {"sites": {"Ba": {"Vzz_1e21_V_per_m2": -7.44, "asymmetry": 0.0, "Vzz_axis": "along c (towards a neighbouring Si)", "isotope": "137Ba", "quadrupole_coupling_size_MHz": 42.5, "highest_NQR_line_MHz": 21.2}, "Ni": {"Vzz_1e21_V_per_m2": -1.1, "asymmetry": 0.0, "isotope": "61Ni", "quadrupole_coupling_size_MHz": 4.29, "highest_NQR_line_MHz": 2.15}, "Si": {"Vzz_1e21_V_per_m2": 0.05, "asymmetry": 0.0}}}, "structure": {"cell": {"a": 3.947, "c": 18.292}, "sites": [["Ba", "3a", 0, 0, 0], ["Ni", "3b", 0, 0, 0.5], ["Si", "6c", 0, 0, 0.2008]], "relaxed_in": "r²SCAN", "starting_structure": "a calculated one from the Alexandria database"}, "ground_state": {"method": "r²SCAN", "program": "our DFT code", "energy_above_hull_meV_per_atom": 41, "magnetic_order": "none"}, "notes_on_the_results": {"notes": ["At Ni and Si, a coarser mesh of k-points may change the gradient by up to a quarter, or by 0.04 × 10²¹ V/m² where it is small.", "The remaining notes are on the crystal's structure and ground state.", "The crystal lies 41 meV per atom above another structure of this formula, one from Alexandria in space group Pmmn."]}, "run_times": {"this_property": ["Our DFT code, r²SCAN single point with electric field gradients (4 atoms, 12,544 k-points): 16 s on 16 vCPUs (AMD EPYC).", "Our DFT code, r²SCAN single point with electric field gradients (4 atoms, 5,324 k-points): 25 s on 4 vCPUs (AMD EPYC).", "Together these used 5.9 vCPU-minutes."]}}